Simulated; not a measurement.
{"formula": "Sc2ZrAs", "space_group": "Cmcm", "property": "magnetic ordering temperature, exchange couplings and magnons", "method": {"name": "r²SCAN linear response, with a classical Monte Carlo", "program": "The DFT code and UppASD 6.0.2"}, "notes": ["The spins are turned slightly, with all the electrons free to relax, and the energy is mapped on E = −Σ J e·e over pairs of unit vectors, so a positive J favours parallel spins.", "The response is on a k-mesh of 576 points, with 92 empty bands and a smearing of 0.1 eV.", "The model leaves out anisotropy, which can hold a collinear order against a small gain.", "The Curie–Weiss temperature is much rougher than an ordering temperature, and can have the wrong sign where couplings compete.", "A coupling's neighbours are the number of such pairs that an atom of its first site has, on average.", "An element's sites are numbered as they come in the structure."], "caution": "Some of these results are doubtful; see the notes after them.", "structure": {"cell": {"a": 4.073, "b": 19.906, "c": 4.144}, "sites": [["Sc", "4c", 0, 0.0636, 0.25], ["Sc", "4c", 0, 0.695, 0.25], ["Zr", "4c", 0, 0.4377, 0.25], ["As", "4c", 0, 0.8322, 0.25]], "relaxed_in": "r²SCAN", "starting_structure": "a calculated one from the Alexandria database"}, "values": {"neel_temperature_K": null, "mean_field_temperature_K": null, "curie_weiss_temperature_K": -36, "model_keeps_the_order": false, "magnon_bandwidth_meV": null, "mean_spins_with_what_they_induce_μB": {"Zr": 0.63}, "chief_couplings": [{"pair": "Zr–Zr", "distance_Å": 3.23, "neighbours": 2, "spins": "opposed", "J_meV": -11.9}, {"pair": "Zr–Zr", "distance_Å": 4.07, "neighbours": 2, "spins": "parallel", "J_meV": 2.6}, {"pair": "Zr–Zr", "distance_Å": 4.14, "neighbours": 2, "spins": "parallel", "J_meV": 0.22}, {"pair": "Zr–Zr", "distance_Å": 5.2, "neighbours": 4, "spins": "opposed", "J_meV": 1.7}, {"pair": "Zr–Zr", "distance_Å": 5.81, "neighbours": 4, "spins": "parallel", "J_meV": -1.3}, {"pair": "Zr–Zr", "distance_Å": 7.83, "neighbours": 4, "spins": "opposed", "J_meV": 1.1}, {"pair": "Zr–Zr", "distance_Å": 8.02, "neighbours": 4, "spins": "opposed", "J_meV": 0.09}]}, "ground_state": {"method": "r²SCAN", "program": "dft", "energy_above_hull_meV_per_atom": 102, "magnetic_order": "antiferromagnetic", "kind_of_order_is_decided_in_this_method": false}, "notes_on_the_results": {"notes": ["In this calculation it is a metal. The moment on Sc1 (0.20 μB) counts as induced, and not as a spin.", "All of one atom's couplings add up to: Zr +10.3 meV. In such a sum each counts as positive where it favours this order. The model fades them out between 7 and 14 Å, and each sum is of the faded ones, though the chief couplings are given whole. Couplings that aren't listed change these sums markedly. In the model, parallel spins lie 9.9 meV per spin above this order, with the structure held.", "Cooled in UppASD, the model ends in a spiral or canted state, 11 meV per spin below this order. That gain is 67.9% of the cooled state's energy. In that state the Zr–Zr pairs at 4.07 Å that are parallel in this order have a mean cosine of −1.00, and the Zr–Zr pairs at 5.20 Å that are opposed in this order have a mean cosine of +1.00.", "In a classical Monte Carlo (UppASD) the cooled state orders at 51 K, against 124 K in mean field. Since that state isn't the collinear order that was calculated, neither of its temperatures is given as a value. Couplings from small turns may not hold so far from the calculated order, so they suggest only that turning some spins would lower it. In one direction its order has next to no stiffness, since its layers or chains are hardly coupled or since couplings cancel, and a lone layer or chain of such spins never quite orders. So the Monte Carlo's figure is only an estimate: the temperature at which the order spreads across the finite sample that was simulated, or across one of its layers. Whether and where the real crystal orders would depend on its anisotropy and on quantum fluctuations, which are left out.", "The remaining notes are on the crystal's structure and ground state.", "The magnetic order is undecided, since the lowest states are too close to rank with confidence. DFT often gives a metal weak moments that the real one lacks, so this one's may not be real."]}, "run_times": {"this_property": ["r²SCAN single point (8 atoms, 100 k-points, spin-polarised, light settings): 17 s on 4 vCPUs (Intel Xeon).", "r²SCAN single point with exchange couplings (8 atoms, 576 k-points, spin-polarised): 12 min on 16 vCPUs (AMD EPYC).", "UppASD, classical Heisenberg Monte Carlo temperature scan with the model's ground state (2 spins and 134 couplings per cell, supercells of some thousands of spins): 69 s on 16 vCPUs (AMD EPYC).", "Together these used 3.6 vCPU-hours."]}}